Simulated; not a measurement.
{"formula": "Mg2TiPt3", "space_group": "P4/mmm", "property": "a calculation that gave no result", "of": {"calculation": "magnetocrystalline anisotropy", "settings": {"functional": "r2SCAN", "self-consistent": false}}, "method": {"name": "magnetocrystalline anisotropy, for the crystal as relaxed in r²SCAN", "program": "dft"}, "notes": ["The remaining notes are on the crystal's structure and ground state.", "r²SCAN can give a metal moments that are too large, or that the real one lacks, and can choose the wrong order."], "caution": "The crystal's structure or ground state is in some doubt; see the notes after the results.", "structure": {"cell": {"a": 2.931, "c": 10.815}, "sites": [["Mg", "2g", 0, 0, 0.3374], ["Ti", "1a", 0, 0, 0], ["Pt", "1d", 0.5, 0.5, 0.5], ["Pt", "2h", 0.5, 0.5, 0.1644]], "relaxed_in": "r²SCAN", "starting_structure": "a calculated one from the Alexandria database"}, "ground_state": {"method": "r²SCAN", "program": "dft", "energy_above_hull_meV_per_atom": 9, "magnetic_order": "ferromagnetic", "kind_of_order_is_decided_in_this_method": false}, "notes_on_the_results": {"notes": ["The anisotropy is not settled, since the spins' response to spin–orbit coupling could not be solved.", "The remaining notes are on the crystal's structure and ground state.", "The magnetic order is undecided, since the lowest states are too close to rank with confidence."]}, "run_times": {"this_calculation": ["r²SCAN single point with force-theorem magnetic anisotropy, stopped by an error (6 atoms, 400 k-points, spin-polarised): 19 s on 16 vCPUs (AMD EPYC)."]}}